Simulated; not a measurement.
{"formula": "Y2Co2Ru", "space_group": "C2/c", "property": "relaxed structure and formation energy", "method": {"name": "r²SCAN", "program": "dft", "known_error": "On magnetic metals in our tests, it missed measured formation enthalpies by 0.08 eV per atom and volumes by 2% on average. Its competing phases and elements may have used any of our builds. Put on one zero, their energies agreed within 0.13 meV per atom in nine of ten, but about one magnetic run in fifty ended in another state."}, "notes": ["A learned potential took the relaxation's first steps, and DFT finished it. No distortion of lower symmetry was looked for, except any that an order of spins or orbitals brings, so the crystal may be unstable against one.", "The hull is built from a list of measured and predicted phases of these elements, in the same method. Most of those were relaxed by a learned potential and then loosely by DFT, which in a few left the potential's cell as it was.", "In our tests the cohesive energies of 22 transition metals missed by 0.4 eV per atom on average, and a compound carries its elements' errors in proportion.", "The states at the Fermi level are averaged over about 0.1 eV.", "The formation energy is relative to hcp Y (ferromagnetic in r²SCAN, unlike the real metal; the moments lower that metal by about 40 meV per Y atom), ferromagnetic fcc Co (lower in r²SCAN than its usual form) and hcp Ru.", "Our list of phases has no other structure of this formula, so none was compared.", "r²SCAN puts the magnetic metals Cr, Fe and Co too low in energy beside many of their compounds, so one that has been made can seem unstable, most of all where that element is among its competing phases. In our tests, the formation energies of CoSb, Co₂P, Zr₂Co, HfCo₂, FeGe, FeSi and Cr₃Si lay about 0.1 to 0.2 eV per atom above measured ones, but those of Pt's alloys with Cr or Fe (CrPt₃, FePt, FePt₃ and Fe₃Pt) lay about as far below.", "The calculation leaves out spin–orbit coupling, which is strong on Ru, and can change or remove the moments, and with them the order and any gap.", "r²SCAN can give a metal moments that are too large, or that the real one lacks, and can choose the wrong order."], "values": {"formation_energy_eV_per_atom": -0.161, "energy_above_hull_meV_per_atom": 64, "cohesive_energy_eV_per_atom": 4.96, "band_gap_eV": 0.0, "states_at_fermi_level_per_eV_per_atom": 0.51, "unenhanced_sommerfeld_coefficient_mJ_per_K2_per_mol_of_atoms": 1.21, "density_g_per_cm3": 7.14, "volume_Å3_per_atom": 18.46, "magnetic_order": "ferromagnetic", "kind_of_order_is_decided_in_this_method": true, "net_moment_μB_per_formula_unit": 2.81, "dimensions_of_bonding": 3, "is_polar": false, "nearest_neighbours_Å": {"Co–Co": 2.45, "Co–Ru": 2.45, "Y–Co": 2.83}, "neighbours": {"Y": "6 Co at 2.83 to 3.05 Å, 4 Ru at 3.03 to 3.40 Å and 5 Y at 3.36 to 3.50 Å", "Co": "2 Co at 2.45 and 2.80 Å, 2 Ru at 2.45 and 2.47 Å and 6 Y at 2.83 to 3.05 Å", "Ru": "4 Co (2 at 2.45 and 2 at 2.47 Å) and 8 Y at 3.03 to 3.40 Å [icosahedron]"}, "lowest_mixture_of_other_formulas": [{"formula": "Y3Co8", "space_group": "Im-3m", "share_of_atoms": 0.55, "formation_energy_eV_per_atom": -0.14, "structure_is_by_analogy": true}, {"formula": "Y3Ru2", "space_group": "I4/mmm", "share_of_atoms": 0.375, "formation_energy_eV_per_atom": -0.331, "structure_is_by_analogy": true}, {"formula": "YRu2", "space_group": "P6_3/mmc", "share_of_atoms": 0.075, "formation_energy_eV_per_atom": -0.314, "structure_is_from": "the Materials Project"}], "energy_above_that_mixture_meV_per_atom": 64}, "structure": {"cell": {"a": 8.904, "b": 5.547, "c": 7.654, "beta": 102.45}, "sites": [["Y", "8f", 0.152, 0.1227, 0.1528], ["Co", "8f", 0.1335, 0.3662, 0.5013], ["Ru", "4e", 0, 0.6198, 0.25]], "relaxed_in": "r²SCAN", "before_relaxation": {"source": "a calculated one from the Alexandria database", "space_group": "C2/c", "cell": {"a": 9.027, "b": 5.44, "c": 7.678, "beta": 102.63}, "sites": [["Y", "8f", 0.1502, 0.1274, 0.1521], ["Co", "8f", 0.134, 0.3675, 0.5008], ["Ru", "4e", 0, 0.6278, 0.25]]}}, "run_times": {"relaxation_and_ground_state": ["The learned potential PET-OMat, first guess at the structure, which DFT may not use (10 atoms): 8 s on 4 vCPUs (Intel Xeon).", "r²SCAN single point, 2 runs (10 atoms): 15 s (63 k-points, spin-polarised) and 15 s (192 k-points, light settings) on 4 vCPUs (AMD EPYC).", "r²SCAN single point, 19 runs (spin-polarised): from 8 s (10 atoms, 192 k-points, light settings) to 71 s (20 atoms, 288 k-points) on 16 vCPUs (AMD EPYC), summing to 6.7 min.", "r²SCAN relaxation, 3 runs (spin-polarised, 7 steps): from 38 s (10 atoms, 196 k-points) to 74 s (20 atoms, 112 k-points) on 16 vCPUs, summing to 2.7 min.", "r²SCAN single point with band energies (10 atoms, 540 k-points, bands at 356 k-points, spin-polarised): 52 s on 16 vCPUs (AMD EPYC).", "Together these used 2.8 vCPU-hours."]}}